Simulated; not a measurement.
{"formula": "Tl2TiTeO6", "space_group": "R3", "property": "band gap", "method": {"name": "HSE06, without phonons or spin–orbit coupling, but for the values that name the coupling", "program": "dft", "known_error": "In our tests on 25 oxides of early transition metals to which it gave 2 to 4 eV, HSE06 missed the measured gap, mostly an edge of absorption, by 0.4 eV on average, and was usually too wide."}, "notes": ["The change that spin–orbit coupling makes to the gap is from HSE06 made self-consistent with it."], "structure": {"cell": {"a": 5.227, "c": 21.043}, "sites": [["Tl", "3a", 0, 0, 0], ["Tl", "3a", 0, 0, 0.2477], ["Ti", "3a", 0, 0, 0.4573], ["Te", "3a", 0, 0, 0.7906], ["O", "9b", 0.0561, 0.3387, 0.4058], ["O", "9b", 0.0559, 0.7171, 0.5088]], "relaxed_in": "r²SCAN+rVV10", "starting_structure": "a calculated one, made by putting other elements into a structure from the Materials Project or the Crystallography Open Database and relaxing it with the learned potential PET-OMat"}, "values": {"band_gap_eV": 2.08, "gap_type": "direct", "valence_top_at": "Γ", "conduction_bottom_at": "Γ", "least_direct_gap_eV": 2.08, "band_gap_with_spin_orbit_eV": 2.05, "least_direct_gap_with_spin_orbit_eV": 2.05}, "ground_state": {"method": "r²SCAN+rVV10", "program": "dft", "energy_above_hull_meV_per_atom": 0, "band_gap_eV": 1.39, "band_gap_with_spin_orbit_eV": 1.36, "magnetic_order": "none"}, "run_times": {"this_property": ["HSE06 single point with band energies (10 atoms, 81 k-points, bands at 1 k-point): 20 s on 16 vCPUs (AMD EPYC).", "HSE06 single point (10 atoms, 25 k-points): 7 s on 16 vCPUs (AMD EPYC).", "HSE06+SOC single point (10 atoms, 25 k-points): 44 s on 16 vCPUs (Intel Xeon).", "Together these used 19 vCPU-minutes."]}}